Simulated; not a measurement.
{"property": "core-level binding energies and their shifts (XPS)", "surface": "bare CoSi₂(111), ending in a Si–Co–Si trilayer", "species": "Sn(NMe2)4 (tetrakis(dimethylamido)tin), adsorbed whole. Its Sn is bonded to 1 Co and 1 Si of the surface; 3 of its N are each bonded to 1 Si of the surface.", "structure_from": "r²SCAN+rVV10 in our DFT code relaxed it, after a search with a learned potential. It's the lowest structure found in which the adsorbate stays whole, but the search also met a lower product of a reaction. In that functional it lies at -4.24 eV from the clean slab and the free adsorbate.", "series": ["Core levels after adsorption of the compounds M(NMe2)4 on bare CoSi₂(111), ending in a Si–Co–Si trilayer, changing the central atom M", "Core levels after adsorption of Sn(NMe2)4 on bare silicides and aluminides, changing the compound"], "slab": "The slab was cut from the bulk crystal, with 3 Si–Co–Si trilayers. The lowest is held at the bulk's places. Here its cell has 54 Si, 27 Co, Sn, 8 C, 4 N and 24 H in all, on 1.10 nm², which makes 0.91 of the added species per nm².", "definition": "A binding energy is the energy that takes one electron out of that atom's core shell, with the other electrons relaxed and the nuclei held, as in the main line of an X-ray photoelectron spectrum (XPS). It counts from the Fermi level. For a shift from a gas, the clean face's work function is added. A shift is this line less the other, so that a positive one is a higher binding energy. Its initial-state part is the change in the depth of the shell's Kohn–Sham level without a hole, and its final-state part is the rest, which is negative where the hole is better screened. Satellites, multiplets and vibrations are left out.", "method": "Plane-wave PAW DFT in VASP 6.6.1, in r²SCAN, RPBE and PBEsol, all on that one structure, with a cutoff of 450 eV, real-space projectors, Gaussian smearing of 0.15 eV, a shifted 3×3 mesh, and the Coulomb kernel cut off across the vacuum. The PAW files are Si_GW, Co, Sn_d, C, N_GW and H. Each energy is the difference of two self-consistent total energies, with and without the hole (ΔSCF). The hole is spherical and has no spin, and the rest of the core is frozen. The runs have no spin. The electron goes to the Fermi level. Our own classical correction, for a charge and its mirror image with the calculated dipole, takes out the repulsion of the hole's periodic images. Charges are Bader's, from critic2, and count the hole's own. They're only a rough guide to a shift, since a hole makes its atom's basin swell, and the border between two atoms of one element moves easily. So a species' gain of Bader electrons overstates what the hole draws from the slab, most of all where its atom is bonded to the surface. A bond here is a distance within about 0.4 Å of the sum of two covalent radii.", "scale": "The calculation gives only differences, so each functional is made to match one measured line of each element, which no shift depends on: Sn 3d5/2 at 484.9 eV from the Fermi level in white tin (as given by the X-Ray Data Booklet); N 1s at 405.52 eV in NH3 gas (as given by Jana and Herbert, 2023); C 1s at 290.84 eV in CH4 gas (as given by Wang and Chong, 2025); Si 2p3/2 at 107.1 eV in SiH4 gas (our estimate from the 107.3 eV that Ozaki et al., 2016 give for Si 2p, which we take for the doublet's centre); Co 2p3/2 at 778.06 eV from the Fermi level in CoTe₂ (as given by Shelke et al., 2025).", "known_errors": "Our lab check was on faces of metals, clean and with atoms or small molecules. r²SCAN missed 19 measured shifts of the substrate's own top atoms by 0.07 eV on average, or 20% of their mean size (RPBE by 0.06 eV and PBEsol by 0.06 eV), and by 0.1 at most, and had the right sign in 15 of the 15 of 0.2 eV or more. It missed 34 binding energies by 0.20 eV on average, or 0.05% (RPBE by 0.26 eV and PBEsol by 0.27 eV), and by 0.7 at most. In a change of those from one species or surface to another it missed by 0.29 eV, or 23% of the changes' mean size. That met our own marks. It had no case like this one, with such a species on this sort of substrate, so these values' errors may be larger. The scale of Sn and Co is set in a metallic crystal, and carries over to other materials less well. On such scales r²SCAN's binding energies of gases were off from measurements by -0.1 to +0.1 eV for Sn, -1.2 to -0.3 eV for Ti, -1.1 to -0.3 eV for Cr, +0.3 to +0.4 eV for Fe and +0.2 to +0.9 eV for Co (at most 0.3%), and no other element was tested. A distance between such a line and another element's has that error too, and shifts between like compounds should be surer. On the molecules by which we chose the PAW files, r²SCAN's shifts differed on average from those of all-electron PySCF, whose whole core relaxes, by 0.03 eV for Sn (1%; 5 molecules; 0.17 eV in the final-state part alone), 0.04 eV for N (1%; 8 molecules; 0.02 eV in the final-state part alone), 0.05 eV for C (1%; 10 molecules; 0.03 eV in the final-state part alone), 0.18 eV for Si (7%; 6 molecules; 0.11 eV in the final-state part alone) and 0.04 eV for Co (5%; 2 molecules; 0.17 eV in the final-state part alone). In tests on Al, Cu or Ru, a line moved by 0.02 eV on average and 0.07 at most with the holes twice as far apart, at the same coverage (6 holes, in PBEsol); by 0.01 eV on average and 0.02 at most with a finer k-mesh (6 holes, in PBEsol); by 0.04 eV on average and 0.14 at most with a cutoff of 600 eV and exact projectors (6 holes, in r²SCAN). At the top of a tall species the holes' distance moved one by 0.11 eV. No thicker slab of a metal was tested. No shift of a surface species from a free molecule was checked against measurements, and such a one also has the error of the face's vacuum level. The lines are for this coverage, and include the field of the species in the other cells. In three PBEsol tests outside metals, a quarter of the coverage moved a line by 0.14 to 0.37 eV, or 14 to 27% of the species' change to the vacuum level. A line also depends on its structure: bonds 0.02 Å shorter moved one molecule's Hf 4f by 0.22 eV.", "doubts_on_the_structure": ["It counts as whole, but has 2 Sn–N bonds stretched by over 18%, and so has gone part of the way to a reaction."], "substrate": {"about": "Its own lines are of a hole in a supercell of 81 atoms of the bulk crystal, at the slab's calculated lattice. The scales' crystals have lattices of their own, so even a pure metal's line can differ a little from the one that sets its scale.", "binding_energy_eV": {"Co 2p3/2": {"r²SCAN": 778.54, "RPBE": 778.61, "PBEsol": 778.59}, "Si 2p3/2": {"r²SCAN": 99.39, "RPBE": 99.5, "PBEsol": 99.58}}, "clean_face's_work_function_eV": {"r²SCAN": 5.29, "RPBE": 5.06, "PBEsol": 5.2}, "work_function_with_the_species_in_r²SCAN_eV": 3.41}, "lines": [{"line": "Sn 3d5/2", "atom": "Sn1", "which_is": "Sn in Sn(NMe2)4, bonded to 4 N, and to Co and Si of the surface", "atoms_like_it_with_itself": 1, "bond_lengths_ang": {"N": [2.07, 2.33, 2.42, 2.46], "surface Co": [2.59], "surface Si": [2.88]}, "height_over_the_clean_face's_outermost_heavy_atom_ang": 2.0, "binding_energy_eV": {"r²SCAN": 486.16, "RPBE": 486.04, "PBEsol": 485.97}, "shifts": [{"from": "free Sn(NMe2)4's Sn bonded to 4 N", "eV": {"r²SCAN": -0.03, "RPBE": -0.23, "PBEsol": -0.16}, "initial-state_part_in_r²SCAN_eV": 2.33, "final-state_part_in_r²SCAN_eV": -2.36}], "in_r²SCAN": {"bader_charge_without_and_with_the_hole_e": [1.47, 1.5], "species'_gain_of_bader_electrons_with_the_hole": 0.83, "correction_for_the_hole's_images_already_included_eV": -0.01}}, {"line": "N 1s", "atom": "N2", "which_is": "N in Sn(NMe2)4, bonded to 2 C and Sn, and to Si of the surface", "atoms_like_it_with_itself": 2, "bond_lengths_ang": {"C": [1.46, 1.47], "Sn": [2.46], "surface Si": [1.86]}, "height_over_the_clean_face's_outermost_heavy_atom_ang": 1.9, "binding_energy_eV": {"r²SCAN": 398.51, "RPBE": 398.53, "PBEsol": 398.69}, "shifts": [{"from": "free Sn(NMe2)4's N bonded to 2 C and Sn", "eV": {"r²SCAN": 0.43, "RPBE": 0.27, "PBEsol": 0.34}, "initial-state_part_in_r²SCAN_eV": 2.67, "final-state_part_in_r²SCAN_eV": -2.24}], "in_r²SCAN": {"bader_charge_without_and_with_the_hole_e": [-1.48, -1.32], "species'_gain_of_bader_electrons_with_the_hole": 0.54, "correction_for_the_hole's_images_already_included_eV": -0.02}}, {"line": "N 1s", "atom": "N3", "which_is": "N in Sn(NMe2)4, bonded to 2 C and Sn, and to Si of the surface", "atoms_like_it_with_itself": 1, "bond_lengths_ang": {"C": [1.48, 1.49], "Sn": [2.33], "surface Si": [1.94]}, "height_over_the_clean_face's_outermost_heavy_atom_ang": 1.9, "binding_energy_eV": {"r²SCAN": 399.19, "RPBE": 399.18, "PBEsol": 399.33}, "shifts": [{"from": "free Sn(NMe2)4's N bonded to 2 C and Sn", "eV": {"r²SCAN": 1.11, "RPBE": 0.92, "PBEsol": 0.98}, "initial-state_part_in_r²SCAN_eV": 3.44, "final-state_part_in_r²SCAN_eV": -2.33}], "in_r²SCAN": {"bader_charge_without_and_with_the_hole_e": [-1.41, -1.28], "species'_gain_of_bader_electrons_with_the_hole": 0.56, "correction_for_the_hole's_images_already_included_eV": -0.02}}, {"line": "C 1s", "atom": "C4", "which_is": "C in Sn(NMe2)4, bonded to 3 H and N", "atoms_like_it_with_itself": 8, "bond_lengths_ang": {"H": [1.09, 1.09, 1.1], "N": [1.46]}, "height_over_the_clean_face's_outermost_heavy_atom_ang": 2.5, "binding_energy_eV": {"r²SCAN": 285.34, "RPBE": 285.34, "PBEsol": 285.34}, "shifts": [{"from": "free Sn(NMe2)4's C bonded to 3 H and N", "eV": {"r²SCAN": -0.33, "RPBE": -0.49, "PBEsol": -0.41}, "initial-state_part_in_r²SCAN_eV": 1.79, "final-state_part_in_r²SCAN_eV": -2.12}], "in_r²SCAN": {"bader_charge_without_and_with_the_hole_e": [0.27, -0.79], "species'_gain_of_bader_electrons_with_the_hole": 0.5, "range_of_the_like_atoms'_initial-state_shifts_from_this_one_eV": [-0.07, 0.19], "correction_for_the_hole's_images_already_included_eV": -0.03}}, {"line": "N 1s", "atom": "N5", "which_is": "N in Sn(NMe2)4, bonded to 2 C and Sn", "atoms_like_it_with_itself": 1, "bond_lengths_ang": {"C": [1.45, 1.45], "Sn": [2.07]}, "height_over_the_clean_face's_outermost_heavy_atom_ang": 4.0, "doubt": "With a hole in every cell the work function is under 2 eV, so the species probably draws too many electrons. In one such test, putting the holes twice as far apart cut those by 30%, and the line by 0.11 eV. The hole draws much of an electron from the slab, although it lies over 4 Å above the surface. That state may be weak in a spectrum, whose main line would then lie higher.", "binding_energy_eV": {"r²SCAN": 398.19, "RPBE": 398.18, "PBEsol": 398.32}, "shifts": [{"from": "free Sn(NMe2)4's N bonded to 2 C and Sn", "eV": {"r²SCAN": 0.1, "RPBE": -0.08, "PBEsol": -0.02}, "initial-state_part_in_r²SCAN_eV": 1.85, "final-state_part_in_r²SCAN_eV": -1.75}], "in_r²SCAN": {"bader_charge_without_and_with_the_hole_e": [-1.27, -1.17], "species'_gain_of_bader_electrons_with_the_hole": 0.65, "correction_for_the_hole's_images_already_included_eV": -0.14}}, {"line": "Si 2p3/2", "atom": "Si6", "which_is": "surface Si bonded to 3 Co and 2 Si, and to N and Sn of the species", "atoms_like_it_with_itself": 1, "bond_lengths_ang": {"Co": [2.25, 2.3, 2.33], "Si": [2.51, 2.58], "species N": [1.86], "species Sn": [2.88]}, "height_over_the_clean_face's_outermost_heavy_atom_ang": 0.1, "binding_energy_eV": {"r²SCAN": 99.51, "RPBE": 99.6, "PBEsol": 99.68}, "shifts": [{"from": "the substrate's own line", "eV": {"r²SCAN": 0.12, "RPBE": 0.1, "PBEsol": 0.1}, "initial-state_part_in_r²SCAN_eV": 0.1, "final-state_part_in_r²SCAN_eV": 0.02}], "in_r²SCAN": {"bader_charge_without_and_with_the_hole_e": [0.99, 0.12], "correction_for_the_hole's_images_already_included_eV": 0.0}}, {"line": "Co 2p3/2", "atom": "Co7", "which_is": "surface Co bonded to 7 Si, and to Sn of the species", "atoms_like_it_with_itself": 1, "bond_lengths_ang": {"Si": "2.31 to 2.52", "species Sn": [2.59]}, "height_over_the_clean_face's_outermost_heavy_atom_ang": -0.3, "binding_energy_eV": {"r²SCAN": 778.47, "RPBE": 778.51, "PBEsol": 778.51}, "shifts": [{"from": "the substrate's own line", "eV": {"r²SCAN": -0.07, "RPBE": -0.1, "PBEsol": -0.08}, "initial-state_part_in_r²SCAN_eV": 0.09, "final-state_part_in_r²SCAN_eV": -0.16}], "in_r²SCAN": {"bader_charge_without_and_with_the_hole_e": [-0.83, -0.61], "correction_for_the_hole's_images_already_included_eV": 0.0}}, {"line": "Si 2p3/2", "atom": "Si8", "which_is": "surface Si bonded to 3 Co and 2 Si, and to N of the species", "atoms_like_it_with_itself": 1, "bond_lengths_ang": {"Co": [2.25, 2.29, 2.33], "Si": [2.51, 2.57], "species N": [1.86]}, "height_over_the_clean_face's_outermost_heavy_atom_ang": 0.1, "binding_energy_eV": {"r²SCAN": 99.5, "RPBE": 99.6, "PBEsol": 99.67}, "shifts": [{"from": "the substrate's own line", "eV": {"r²SCAN": 0.11, "RPBE": 0.1, "PBEsol": 0.09}, "initial-state_part_in_r²SCAN_eV": 0.09, "final-state_part_in_r²SCAN_eV": 0.02}], "in_r²SCAN": {"bader_charge_without_and_with_the_hole_e": [0.99, 0.11], "correction_for_the_hole's_images_already_included_eV": 0.0}}, {"line": "Si 2p3/2", "atom": "Si9", "which_is": "surface Si bonded to 3 Co and Si, and to N of the species", "atoms_like_it_with_itself": 1, "bond_lengths_ang": {"Co": [2.28, 2.31, 2.32], "Si": [2.49], "species N": [1.94]}, "height_over_the_clean_face's_outermost_heavy_atom_ang": 0.0, "binding_energy_eV": {"r²SCAN": 99.34, "RPBE": 99.44, "PBEsol": 99.53}, "shifts": [{"from": "the substrate's own line", "eV": {"r²SCAN": -0.05, "RPBE": -0.06, "PBEsol": -0.05}, "initial-state_part_in_r²SCAN_eV": 0.03, "final-state_part_in_r²SCAN_eV": -0.08}], "in_r²SCAN": {"bader_charge_without_and_with_the_hole_e": [0.89, 0.05], "correction_for_the_hole's_images_already_included_eV": 0.0}}], "agreement_of_the_functionals": {"shifts_whose_sign_they_agree_on": 3, "shifts_whose_sign_they_disagree_on": 0, "other_shifts_within_0.1_eV_of_zero_in_one_or_more": 6, "their_mean_span": "0.11 eV, or 41% of the shifts' mean size"}, "clean_face's_top_atoms'_binding_energies_in_r²SCAN_eV": ["Si bonded to 3 Co and 3 Si, 0.0 Å deep: 98.54", "Co bonded to 7 Si, 0.7 Å deep: 778.24", "Si bonded to 4 Co and 3 Si, 1.4 Å deep: 99.23", "Si bonded to 4 Co, 2.9 Å deep: 99.33"], "structure": {"about": "In Å, with z along the outward normal. The atoms with lines are numbered, and the rest of the species and the slab's nearest atoms follow.", "cell_ang": [[11.259, 0.0, 0.0], [-5.629, 9.75, 0.0], [0.0, 0.0, 24.0]], "atoms": ["Sn1 0.00 0.00 0.00", "N2 -1.47 1.97 -0.08", "N3 2.00 1.19 -0.10", "C4 -1.33 3.31 0.49", "N5 -0.26 -0.28 2.04", "Si6 -1.30 1.70 -1.92", "Co7 -1.05 -0.59 -2.30", "Si8 0.81 -1.95 -1.94", "Si9 2.45 1.42 -1.97", "C -0.15 -3.03 0.49", "N 0.94 -2.23 -0.10", "C 2.18 -2.71 0.52", "H -0.14 -2.90 1.57", "H 0.00 -4.09 0.25", "H -1.12 -2.73 0.08", "H 3.06 -2.32 0.02", "H 2.23 -3.80 0.46", "H 2.19 -2.42 1.58", "C -1.49 -0.91 2.50", "C 0.27 0.59 3.06", "H -2.03 -1.40 1.69", "H -2.18 -0.19 2.96", "H -1.26 -1.67 3.27", "H 0.37 0.03 4.00", "H 1.26 0.95 2.80", "H -0.37 1.46 3.27", "C -2.67 1.38 0.53", "H -1.06 3.23 1.55", "H -0.59 3.90 -0.03", "H -2.28 3.85 0.42", "H -2.55 1.37 1.61", "H -2.85 0.37 0.17", "H -3.56 1.98 0.28", "C 3.10 0.47 0.60", "C 1.90 2.53 0.54", "H 3.34 -0.44 0.06", "H 2.81 0.23 1.63", "H 3.99 1.11 0.61", "H 1.15 3.12 0.02", "H 2.86 3.04 0.43", "H 1.64 2.45 1.59", "Co 0.63 -4.01 -2.85", "Co -3.17 2.57 -2.84", "Co 4.33 2.52 -2.63", "Co 2.55 -0.73 -2.79", "Co 0.63 2.59 -2.80", "Si 0.70 0.41 -3.42", "Si -3.06 -1.75 -1.91", "Si -1.20 -2.75 -3.34", "Si -3.00 0.36 -3.33", "Si 2.54 -2.89 -3.49", "Si -1.25 3.66 -3.48", "Si -1.17 -0.66 -4.81", "Si 0.67 4.77 -2.12", "Si -1.18 7.97 -2.11", "Si 4.43 0.37 -3.44", "Si 2.53 3.67 -3.44", "Si 6.24 1.49 -2.07", "Si 4.40 4.69 -2.08", "Si 2.51 -5.03 -2.19", "Co -1.22 5.81 -2.72", "Co 2.57 5.86 -2.64"]}, "run_times": ["the ground state of a slab in VASP, in PBEsol and then RPBE and then r²SCAN (118 atoms): 1,470 s on 16 vCPUs (AMD EPYC).", "a core hole of a slab in VASP, in PBEsol and then RPBE and then r²SCAN, 9 runs (118 atoms): 2,153 to 5,957 s each on 16 vCPUs (AMD EPYC, Intel Xeon)."]}